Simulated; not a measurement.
{"formula": "C8H6Br2Cu2N4", "space_group": "P2_1/c", "property": "band gap", "method": {"name": "HSE06, without phonons or spin–orbit coupling, but for the values that name the coupling", "program": "dft", "known_error": "In our tests on 80 compounds of Cu or Ag, HSE06 missed the measured gap by 0.35 eV on average, and was usually too narrow."}, "notes": ["HSE06's band edges were sought on its k-mesh, at points where the ground state's bands lie at or near their edges, and where its own levels pointed to a narrower gap. So a place that symmetry doesn't fix is usually taken from those bands, and is only rough.", "Coordinates of k are in the reciprocal axes of the conventional cell.", "The remaining notes are on the crystal's structure and ground state.", "r²SCAN binds monovalent Cu in halides too weakly against divalent Cu and the metal, by 0.3 to 0.5 eV for each Cu atom in our tests against measurement. So it makes the real CuCl, CuBr and CuI unstable, and halides with less Cu too stable."], "values": {"band_gap_eV": 1.68, "gap_type": "indirect", "valence_top_at": "zone-boundary point k = (0.5, 0, 0)", "conduction_bottom_at": "near k = (0.13, 0, −0.53)", "least_direct_gap_eV": 1.79, "least_direct_gap_at": "near k = (0.14, 0, 0.36)", "band_gap_with_spin_orbit_eV": 1.67}, "structure": {"cell": {"a": 6.369, "b": 13.754, "c": 6.691, "beta": 113.04}, "sites": [["Cu", "4e", 0.0106, 0.2357, 0.2295], ["C", "4e", 0.1948, 0.5526, 0.2394], ["C", "4e", 0.3154, 0.6118, 0.922], ["C", "4e", 0.3384, 0.0069, 0.6847], ["C", "4e", 0.4145, 0.5255, 0.0272], ["N", "4e", 0.1183, 0.6383, 0.1438], ["N", "4e", 0.1693, 0.6647, 0.9741], ["H", "4e", 0.1377, 0.5327, 0.3668], ["H", "4e", 0.3523, 0.6419, 0.7896], ["H", "4e", 0.3893, 0.0754, 0.7696], ["Br", "4e", 0.2561, 0.172, 0.0566]], "relaxed_in": "r²SCAN+rVV10", "starting_structure": "a measured one from the Crystallography Open Database"}, "ground_state": {"method": "r²SCAN+rVV10", "program": "dft", "energy_above_hull_meV_per_atom": 294, "band_gap_eV": 0.82, "magnetic_order": "none"}, "notes_on_the_results": {"notes": ["The gap with spin–orbit coupling is HSE06's, less the 0.01 eV that the coupling takes from the gap in r²SCAN on this structure."]}, "run_times": {"this_property": ["HSE06 single point with band energies (44 atoms, 30 k-points, bands at 8 k-points): 1.8 min on 32 vCPUs (AMD EPYC).", "r²SCAN single point (44 atoms, 20 k-points): 25 s on 4 vCPUs (AMD EPYC).", "r²SCAN single point (44 atoms, 90 k-points): 19 s on 16 vCPUs (AMD EPYC).", "r²SCAN single point with band energies, 2 runs (44 atoms, 48 k-points): 21 s (bands at 32 k-points) and 30 s (bands at 112 k-points) on 16 vCPUs (AMD EPYC).", "r²SCAN+SOC single point with band energies (44 atoms, 30 k-points, with a search for the band edges over many further k-points): 74 s on 16 vCPUs (AMD EPYC).", "Together these used 97 vCPU-minutes.", "Of these, the runs added for a study of the band edges with spin–orbit coupling (methods run: r²SCAN, r²SCAN+SOC) used 40 vCPU-minutes.", "A calculation may also rest on runs that weren't added for it."]}}